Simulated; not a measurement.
{"formula": "KSbO3", "space_group": "Fd-3m", "property": "Bader charges", "method": {"name": "r²SCAN, with Bader's analysis of the density", "program": "our DFT code", "known_error": "In our tests on over 100 crystals, our DFT code's and VASP's mean charges of an element differed by 0.01 e in the median, and by about 0.3 e at most, in perchlorates, where our DFT code's match a calculation with all the electrons."}, "notes": ["A Bader charge is not an oxidation state: in a salt it's usually smaller, and in an alloy it also counts how the atoms share the space.", "Our own script averages the atoms' charges, and gives any maximum of the density on a bond between two like atoms of a non-metal or metalloid to those atoms.", "The values leave out spin–orbit coupling.", "The remaining notes are on the crystal's structure and ground state.", "A real form can lie above another if it is made at high pressure or temperature. DFT can also misrank two forms, as r²SCAN puts rutile above anatase, and hcp Co above bcc.", "The gap in r²SCAN is typically 20 to 30% too narrow, by our tests."], "caution": "The crystal's structure or ground state is in some doubt; see the notes after the results.", "structure": {"origin_choice": 2, "cell": {"a": 10.491}, "sites": [["K", "16c", 0, 0, 0], ["Sb", "16d", 0.5, 0.5, 0.5], ["O", "48f", 0.4305, 0.125, 0.125]], "relaxed_in": "r²SCAN", "starting_structure": "a calculated one from the Materials Project"}, "values": {"mean_charges_e": {"K": 0.85, "Sb": 3.11, "O": -1.32}, "mean_basin_volumes_Å3": {"K": 19.6, "Sb": 9.0, "O": 14.3}}, "ground_state": {"method": "r²SCAN", "program": "our DFT code", "energy_above_hull_meV_per_atom": 20, "magnetic_order": "none"}, "notes_on_the_results": {"notes": ["The remaining notes are on the crystal's structure and ground state.", "The crystal lies 20 meV per atom above another structure of this formula, a measured one (COD 1011292) in space group Pn-3."]}, "run_times": {"this_property": ["Our DFT code, r²SCAN single point with Bader charges (20 atoms, 5×5×5 k-mesh): 20 s on 4 vCPUs (Intel Xeon)."]}}